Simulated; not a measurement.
{"formula": "BaAg2MnV2O8", "space_group": "P-3", "property": "surface energy and band edges", "of": {"face": "(1 0 -1 0)", "termination": "O (out of AgVO2), with AgVO (out of AgVO2) at 1.59 Å and O at 1.99 Å beneath it as cut"}, "method": {"name": "r²SCAN+U (U = 1.7 eV on Mn and 1 eV on V) on a slab, with HSE06 for the band edges that are marked so", "program": "dft", "known_error": "Magnets with a gap are untested, and on ten faces of other crystals ionisation energies were on average 0.8 eV too low in r²SCAN and 0.4 eV off in HSE06, and up to 1.7 and 1.1 too low. No slab in those tests had a U."}, "notes": ["The slab was started in the crystal's magnetic order, and no other was tried at the face.", "The band edges are the crystal's own, and leave out the face's states in the gap.", "The moments are sizes, for each element's outermost atoms, however deep those lie. Each is within a sphere whose radius is about 0.4 of its atom's shortest bond, so a change in that bond at the face changes the value by that alone.", "The cut isn't flat, but goes round some atoms.", "With a U, the d or f electrons at a face may have several states, and no other was sought.", "The slab is bare and stoichiometric. A learned potential (PET-OMat) chose its cut and starting positions, from which r²SCAN+U relaxed it, with its middle held. A reconstruction may have been missed.", "The remaining notes are on the crystal's structure and ground state.", "In our tests on oxides, the gap in r²SCAN with a U missed measured ones by 0.5 eV on average, and was about as often too wide as too narrow.", "r²SCAN+U can choose the wrong magnetic order, or give one to a crystal that really has none."], "caution": "Some of these results are doubtful; see the notes after them.", "values": {"surface_energy_J_per_m2": 0.72, "ionisation_energy_eV": 6.33, "electron_affinity_eV": 3.77, "ionisation_energy_hse06_eV": 6.92, "electron_affinity_hse06_eV": 3.44, "gap_at_face_eV": 2.12, "filled_surface_states_above_valence_top_eV": 0.44, "tensile_surface_stress_averaged_over_directions_N_per_m": 1.7, "outer_atoms_move_out_from_slab_middle_A": {"O": -0.67}, "moment_within_spheres_of_topmost_atoms_μB": {"Mn": 4.09}, "their_moment_within_spheres_in_the_crystal_μB": {"Mn": 4.18}}, "structure": {"cell": {"a": 5.557, "c": 7.286}, "sites": [["Ag", "2d", "1/3", "2/3", 0.3183], ["Ba", "1a", 0, 0, 0], ["Mn", "1b", 0, 0, 0.5], ["V", "2d", "1/3", "2/3", 0.7548], ["O", "2d", "1/3", "2/3", 0.9848], ["O", "6g", 0.0866, 0.3366, 0.6821]], "relaxed_in": "r²SCAN+U (U = 1.7 eV on Mn and 1 eV on V)", "starting_structure": "a measured one from the Crystallography Open Database", "slab": {"atoms": 70, "thickness_A": 24.1, "surface_cell": {"a": 5.56, "b": 7.29, "gamma": 90.0}}}, "ground_state": {"method": "r²SCAN+U", "program": "dft", "energy_above_hull_meV_per_atom": 8, "magnetic_order": "ferromagnetic", "kind_of_order_is_decided_in_this_method": false}, "notes_on_the_results": {"notes": ["Relaxing moves O atoms by up to 1.3 Å, so the values are of a face that has rearranged, and may no longer end as it was cut.", "The surface stress isn't converged with thickness: a thinner slab gives 1.3 N/m.", "The cut breaks 9.9 Ag–O (2.32 Å), 9.9 Ba–O (2.86 to 3.21 Å) and 4.9 Mn–O (2.14 Å) bonds per nm², for the two new faces together.", "Another cut of this face gives 0.81 J/m².", "The remaining notes are on the crystal's structure and ground state.", "The magnetic order is undecided, since the lowest states are too close to rank with confidence.", "The gap depends on the order: in r²SCAN+U and on the same k-points, another state, with opposed spins and no net moment, has a gap that is 0.06 eV wider."]}, "run_times": {"this_property": ["The learned potential PET-OMat, first guess at the structure, which DFT may not use (14 atoms): 9 s on 4 vCPUs (AMD EPYC).", "The learned potential PET-OMat, screening and relaxations of candidate slabs, 4 runs: from 2.7 min (at most 96 atoms, 1 face) to 11 min (at most 96 atoms, 12 faces) on 16 vCPUs (AMD EPYC), summing to 23 min.", "r²SCAN+U relaxation in a fixed cell, 8 runs (spin-polarised, cell with vacuum): from 63 s (42 atoms, 9 k-points, 8 steps) to 2.8 min (84 atoms, 6 k-points, 8 steps) on 16 vCPUs (AMD EPYC), summing to 13 min.", "r²SCAN+U single point, 12 runs (spin-polarised): from 20 s (42 atoms, 6 k-points, cell with vacuum) to 1.9 min (84 atoms, 8 k-points, cell with vacuum) on 16 vCPUs (AMD EPYC), summing to 11 min.", "r²SCAN+U single point, 2 runs (14 atoms, spin-polarised): 29 s (60 k-points) and 33 s (72 k-points) on 4 vCPUs (AMD EPYC).", "r²SCAN+U single point with band energies, 4 runs (spin-polarised, cell with vacuum): from 2.9 min (70 atoms, 12 k-points, bands at 29 k-points) to 4.9 min (84 atoms, 8 k-points, bands at 22 k-points) on 16 vCPUs (AMD EPYC), summing to 16 min.", "r²SCAN+U single point with band energies (14 atoms, 36 k-points, bands at 1 k-point, spin-polarised): 16 s on 4 vCPUs (AMD EPYC).", "HSE06 single point with band energies (14 atoms, 36 k-points, bands at 1 k-point, spin-polarised): 32 s on 16 vCPUs (Intel Xeon).", "HSE06 single point, unfinished (56 atoms, 6 k-points, spin-polarised, cell with vacuum): 5.0 h on 16 vCPUs (AMD EPYC).", "HSE06 single point, 2 runs (42 atoms, 6 k-points, spin-polarised, cell with vacuum): 33 to 39 min each on 16 vCPUs (AMD EPYC).", "Together these used 116 vCPU-hours.", "These runs were for 4 cuts of its faces together."]}}